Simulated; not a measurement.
{"formula": "TaMnFeSi", "space_group": "F-43m", "property": "refractive index and optical absorption", "method": {"name": "r²SCAN by independent particles, moved to HSE06's gap, without excitons, local fields, phonons or spin–orbit coupling", "program": "dft"}, "notes": ["The onsets share the error of HSE06's gap. In our tests on eight compounds of Cr, Fe, Co or Ni without moments, HSE06's gap was always wider than the measured one, by 0.5 to 2.3 eV, about as much as it lay above plain r²SCAN's.", "The remaining notes are on the crystal's structure and ground state.", "r²SCAN puts the magnetic metals Cr, Fe and Co too low in energy beside many of their compounds, so one that has been made can seem unstable, most of all where that element is among its competing phases.", "In an intermetallic compound, boride, carbide or silicide of a transition metal, the gap in r²SCAN can be too wide as well as too narrow."], "caution": "Some of these results are doubtful; see the notes after them.", "values": {"refractive_index_at_long_wavelengths": 4.42, "electronic_permittivity": 19.5, "refractive_index_at_589_nm": 5.48, "abbe_number": null, "onset_of_direct_absorption_at_1_per_μm_eV": 2.02, "onset_above_band_gap_eV": 0.74, "onset_of_direct_absorption_at_10_per_μm_eV": 2.29, "direct_absorption_at_589_nm_per_μm": 3.6, "efficiency_of_an_ideal_solar_cell_0.5_μm_thick_by_direct_absorption_percent": 12.7}, "structure": {"cell": {"a": 5.794}, "sites": [["Ta", "4a", 0, 0, 0], ["Mn", "4c", 0.25, 0.25, 0.25], ["Fe", "4d", 0.75, 0.75, 0.75], ["Si", "4b", 0.5, 0.5, 0.5]], "relaxed_in": "r²SCAN", "starting_structure": "a calculated one from the Open Quantum Materials Database"}, "ground_state": {"method": "r²SCAN", "program": "dft", "energy_above_hull_meV_per_atom": 126, "magnetic_order": "none"}, "notes_on_the_results": {"notes": ["The shift to HSE06's gap, of 1.03 eV, is probably set by d or f levels. It would then be false for the other transitions, and this spectrum far from the real one.", "Every transition is moved up by 1.03 eV, which makes the least direct gap 1.74 eV, as in HSE06. The band gap in HSE06 is 1.28 eV, and without phonons nothing is absorbed between the two.", "The transition across r²SCAN's least direct gap, at X, is forbidden or nearly so: its Kane energy 2|p|²/m is under 0.01 eV. The first transition at that point whose mean Kane energy is 1 eV or more lies 1.78 eV higher.", "Up to 9 eV, the mean ε₂, smoothed by 0.1 eV, has peaks of 27 at 3.4 eV, 37 at 4.0 eV, 13 at 6.5 eV and 9.8 at 8.5 eV.", "Light of 589 nm lies above the direct gap, so the index there is the real part of a complex one, which we haven't tested and which can change fast with the wavelength. The index rises by 0.7434 from 656 to 486 nm, for an Abbe number of 6.0, which doesn't count, since the crystal absorbs at or near those wavelengths.", "Sunlight (AM1.5G) offers 36.3 mA/cm² above the band gap of 1.28 eV, of which a film 500 nm thick on a mirror, with no reflection at its front, absorbs 14.4 by direct transitions. With only the radiative loss of a perfect absorber with that gap, a film's efficiency would be 12.7%. With so indirect a gap a real film also absorbs with a phonon's help, as silicon does, and could be far more efficient. That is as uncertain as the absorption near the edge.", "The shift exceeds the gap that it corrects, so the strength of the absorption near the edge is uncertain.", "Spin–orbit coupling, which is left out, narrows the least direct gap by 0.17 eV, and may move the onsets by as much. The absorption at 589 nm could then be much stronger."], "on_the_method": {"known_error": "In our test on pyrite, in which so large a shift was set by d levels, this method put the edge of absorption over 1 eV too high."}}, "run_times": {"this_property": ["HSE06 single point with band energies (4 atoms, 7×7×7 k-mesh, bands at 2 k-points): 10 s on 16 vCPUs (AMD EPYC).", "r²SCAN single point with independent-particle optics (4 atoms, 9×9×9 k-mesh, 51 bands, k·p interpolation between the k-points): 21 s on 4 vCPUs (AMD EPYC).", "r²SCAN single point with independent-particle optics (4 atoms, 9×9×9 k-mesh, 1 k-point for the optics, 21 empty bands): 7 s on 4 vCPUs (AMD EPYC).", "Together these used 4.5 vCPU-minutes."]}}